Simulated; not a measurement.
{"series": "The ions of IrF(CO)ₙ, in the gas", "what_changes": "the number of CO ligands, n", "about": "These values are gathered from the members' own records, and the series may have further members that aren't given here. A pair of members is compared in the methods that have both. The methods disagree on it if two put it in opposite orders, each by more than any stated margin, and it's otherwise too close to tell if one is within that margin. Signs are counted likewise. A percentage is null where the mean size is within the margin. Agreement between methods doesn't show that they're right.", "quantities": [{"quantity": "the vertical ionisation energy, in eV", "methods_and_checks": ["Single points in PySCF, in a triple-zeta basis with diffuse functions (quadruple zeta for CCSD(T)), on ωB97X-D3(BJ) structures, with a shared spin–orbit shift and, unless the value is vertical, zero-point energy. A member may never have been made. The check that follows covers only the members that are marked as within it. On 24 measured vertical ionisation energies of transition metals' compounds (d⁰ and d¹⁰ halides and oxides, metallocenes and two carbonyls), ωB97M-V is off by a mean of 0.22 eV (2.3%), which passes the limit of 5% that was set beforehand, as do its trends."], "members": [{"member": "IrF", "note": "The spin–orbit shift, which is only rough for a transition metal's ions, is 0.11 eV for this value.", "ωB97M-V": 9.39, "PBE0-D3(BJ)": 9.39, "r²SCAN-D4": 9.54, "B2GP-PLYP-D3(BJ)": 9.47, "CCSD(T)": 9.4}, {"member": "IrF(CO)", "ωB97M-V": 10.08, "PBE0-D3(BJ)": 10.14, "r²SCAN-D4": 10.09, "B2GP-PLYP-D3(BJ)": 10.28, "CCSD(T)": 10.19}, {"member": "IrF(CO)2", "ωB97M-V": 9.7, "PBE0-D3(BJ)": 9.79, "r²SCAN-D4": 9.8, "B2GP-PLYP-D3(BJ)": 10.01, "CCSD(T)": 9.92}, {"member": "IrF(CO)3", "ωB97M-V": 9.14, "PBE0-D3(BJ)": 9.25, "r²SCAN-D4": 9.32, "B2GP-PLYP-D3(BJ)": 9.43, "CCSD(T)": 9.31}], "agreement": {"margin": 0.05, "all methods": {"on_each_member's_sign": {"agree": 4, "disagree": 0}, "on_each_pair's_order": {"agree": 5, "disagree": 0, "too_close_to_tell": 1}}, "PBE0-D3(BJ) against ωB97M-V": {"on_each_member's_sign": {"agree": 4, "disagree": 0}, "on_each_pair's_order": {"agree": 6, "disagree": 0}, "mean_difference": 0.065, "mean_absolute_difference_as_percent_of_the_mean_size": 0.7, "mean_absolute_difference_in_changes_between_members_as_percent_of_their_mean_size": 11.5}, "r²SCAN-D4 against ωB97M-V": {"on_each_member's_sign": {"agree": 4, "disagree": 0}, "on_each_pair's_order": {"agree": 6, "disagree": 0}, "mean_difference": 0.11, "mean_absolute_difference_as_percent_of_the_mean_size": 1.1, "mean_absolute_difference_in_changes_between_members_as_percent_of_their_mean_size": 17.9}, "B2GP-PLYP-D3(BJ) against ωB97M-V": {"on_each_member's_sign": {"agree": 4, "disagree": 0}, "on_each_pair's_order": {"agree": 5, "disagree": 0, "too_close_to_tell": 1}, "mean_difference": 0.22, "mean_absolute_difference_as_percent_of_the_mean_size": 2.3, "mean_absolute_difference_in_changes_between_members_as_percent_of_their_mean_size": 24.9}, "CCSD(T) against ωB97M-V": {"on_each_member's_sign": {"agree": 4, "disagree": 0}, "on_each_pair's_order": {"agree": 6, "disagree": 0}, "mean_difference": 0.127, "mean_absolute_difference_as_percent_of_the_mean_size": 1.3, "mean_absolute_difference_in_changes_between_members_as_percent_of_their_mean_size": 22.0}}}, {"quantity": "the adiabatic ionisation energy, in eV", "methods_and_checks": ["Single points in PySCF, in a triple-zeta basis with diffuse functions (quadruple zeta for CCSD(T)), on ωB97X-D3(BJ) structures, with a shared spin–orbit shift and, unless the value is vertical, zero-point energy. A member may never have been made. Each ion has the lowest form that any start reached. Other isomers weren't searched for, and may lie lower. The check that follows covers only the members that are marked as within it. On 23 measured adiabatic ionisation energies of transition metals' compounds (small oxides, carbonyls, Cp compounds and three monofluorides), ωB97M-V is off by a mean of 0.22 eV (2.9%), which passes the limit of 5% that was set beforehand, as do its trends."], "members": [{"member": "IrF", "note": "The spin–orbit shift, which is only rough for a transition metal's ions, is 0.12 eV for this value.", "ωB97M-V": 9.34, "PBE0-D3(BJ)": 9.34, "r²SCAN-D4": 9.49, "B2GP-PLYP-D3(BJ)": 9.43, "CCSD(T)": 9.38}, {"member": "IrF(CO)", "ωB97M-V": 9.61, "PBE0-D3(BJ)": 9.74, "r²SCAN-D4": 9.7, "B2GP-PLYP-D3(BJ)": 9.81, "CCSD(T)": 9.74}, {"member": "IrF(CO)2", "ωB97M-V": 9.41, "PBE0-D3(BJ)": 9.61, "r²SCAN-D4": 9.71, "B2GP-PLYP-D3(BJ)": 9.87, "CCSD(T)": 9.73}, {"member": "IrF(CO)3", "ωB97M-V": 8.9, "PBE0-D3(BJ)": 9.12, "r²SCAN-D4": 9.22, "B2GP-PLYP-D3(BJ)": 9.34, "CCSD(T)": 9.17}], "agreement": {"margin": 0.05, "all methods": {"on_each_member's_sign": {"agree": 4, "disagree": 0}, "on_each_pair's_order": {"agree": 5, "disagree": 1}}, "PBE0-D3(BJ) against ωB97M-V": {"on_each_member's_sign": {"agree": 4, "disagree": 0}, "on_each_pair's_order": {"agree": 6, "disagree": 0}, "mean_difference": 0.137, "mean_absolute_difference_as_percent_of_the_mean_size": 1.5, "mean_absolute_difference_in_changes_between_members_as_percent_of_their_mean_size": 33.2}, "r²SCAN-D4 against ωB97M-V": {"on_each_member's_sign": {"agree": 4, "disagree": 0}, "on_each_pair's_order": {"agree": 5, "disagree": 0, "too_close_to_tell": 1}, "mean_difference": 0.215, "mean_absolute_difference_as_percent_of_the_mean_size": 2.3, "mean_absolute_difference_in_changes_between_members_as_percent_of_their_mean_size": 38.2}, "B2GP-PLYP-D3(BJ) against ωB97M-V": {"on_each_member's_sign": {"agree": 4, "disagree": 0}, "on_each_pair's_order": {"agree": 5, "disagree": 1}, "mean_difference": 0.297, "mean_absolute_difference_as_percent_of_the_mean_size": 3.2, "mean_absolute_difference_in_changes_between_members_as_percent_of_their_mean_size": 61.4}, "CCSD(T) against ωB97M-V": {"on_each_member's_sign": {"agree": 4, "disagree": 0}, "on_each_pair's_order": {"agree": 5, "disagree": 0, "too_close_to_tell": 1}, "mean_difference": 0.19, "mean_absolute_difference_as_percent_of_the_mean_size": 2.0, "mean_absolute_difference_in_changes_between_members_as_percent_of_their_mean_size": 44.5}}}, {"quantity": "the adiabatic electron affinity, in eV", "methods_and_checks": ["Single points in PySCF, in a triple-zeta basis with diffuse functions (quadruple zeta for CCSD(T)), on ωB97X-D3(BJ) structures, with a shared spin–orbit shift and, unless the value is vertical, zero-point energy. A member may never have been made. Each ion has the lowest form that any start reached. Other isomers weren't searched for, and may lie lower. The check that follows covers only the members that are marked as within it. On 36 measured adiabatic electron affinities of transition metals' compounds (mostly oxides and carbonyls, with only two halides), ωB97M-V is off by a mean of 0.20 eV (9.8%), which passes the limit of 12% that was set beforehand, as do its trends."], "members": [{"member": "IrF", "note": "The spin–orbit shift, which is only rough for a transition metal's ions, is 0.40 eV for this value.", "ωB97M-V": 1.61, "PBE0-D3(BJ)": 1.73, "r²SCAN-D4": 1.78, "B2GP-PLYP-D3(BJ)": 1.75, "CCSD(T)": 1.91}, {"member": "IrF(CO)", "ωB97M-V": 2.95, "PBE0-D3(BJ)": 2.96, "r²SCAN-D4": 3.07, "B2GP-PLYP-D3(BJ)": 3.27, "CCSD(T)": 3.2}, {"member": "IrF(CO)2", "ωB97M-V": 1.77, "PBE0-D3(BJ)": 1.85, "r²SCAN-D4": 1.94, "B2GP-PLYP-D3(BJ)": 1.95, "CCSD(T)": 1.85}, {"member": "IrF(CO)3", "ωB97M-V": 1.35, "PBE0-D3(BJ)": 1.57, "r²SCAN-D4": 1.69, "B2GP-PLYP-D3(BJ)": 1.41, "CCSD(T)": 1.34}], "agreement": {"margin": 0.05, "all methods": {"on_each_member's_sign": {"agree": 4, "disagree": 0}, "on_each_pair's_order": {"agree": 5, "disagree": 1}}, "PBE0-D3(BJ) against ωB97M-V": {"on_each_member's_sign": {"agree": 4, "disagree": 0}, "on_each_pair's_order": {"agree": 6, "disagree": 0}, "mean_difference": 0.107, "mean_absolute_difference_as_percent_of_the_mean_size": 5.6, "mean_absolute_difference_in_changes_between_members_as_percent_of_their_mean_size": 13.5}, "r²SCAN-D4 against ωB97M-V": {"on_each_member's_sign": {"agree": 4, "disagree": 0}, "on_each_pair's_order": {"agree": 6, "disagree": 0}, "mean_difference": 0.2, "mean_absolute_difference_as_percent_of_the_mean_size": 10.4, "mean_absolute_difference_in_changes_between_members_as_percent_of_their_mean_size": 13.3}, "B2GP-PLYP-D3(BJ) against ωB97M-V": {"on_each_member's_sign": {"agree": 4, "disagree": 0}, "on_each_pair's_order": {"agree": 6, "disagree": 0}, "mean_difference": 0.175, "mean_absolute_difference_as_percent_of_the_mean_size": 9.1, "mean_absolute_difference_in_changes_between_members_as_percent_of_their_mean_size": 16.5}, "CCSD(T) against ωB97M-V": {"on_each_member's_sign": {"agree": 4, "disagree": 0}, "on_each_pair's_order": {"agree": 5, "disagree": 1}, "mean_difference": 0.155, "mean_absolute_difference_as_percent_of_the_mean_size": 8.3, "mean_absolute_difference_in_changes_between_members_as_percent_of_their_mean_size": 22.2}}}, {"quantity": "the peak of the total cross section for ionisation by electrons, in Å²", "methods_and_checks": ["The binary-encounter-Bethe (BEB) model, on PySCF's Hartree–Fock orbitals with its threshold moved to DFT's ionisation energy, or on G₀W₀'s levels from ωB97X-D3(BJ). Both have core potentials beyond Ne. On 1 measured peak cross section of a transition metal's compound, BEB on Hartree–Fock's levels is off by 0.30 Å² (2.0%), but that is too few to judge."], "members": [{"member": "IrF", "BEB on Hartree–Fock's levels": 6.44, "BEB on G₀W₀'s levels": 8.24}, {"member": "IrF(CO)", "BEB on Hartree–Fock's levels": 8.79, "BEB on G₀W₀'s levels": 10.4}, {"member": "IrF(CO)2", "BEB on Hartree–Fock's levels": 10.8, "BEB on G₀W₀'s levels": 12.8}, {"member": "IrF(CO)3", "BEB on Hartree–Fock's levels": 13.5, "BEB on G₀W₀'s levels": 16.1}], "agreement": {"BEB on G₀W₀'s levels against BEB on Hartree–Fock's levels": {"on_each_member's_sign": {"agree": 4, "disagree": 0}, "on_each_pair's_order": {"agree": 6, "disagree": 0}, "mean_difference": 2.0, "mean_absolute_difference_as_percent_of_the_mean_size": 20.3, "mean_absolute_difference_in_changes_between_members_as_percent_of_their_mean_size": 13.7}}}, {"quantity": "the mean static electronic polarisability, in Å³", "methods_and_checks": ["ωB97M-V without its VV10 term, in PySCF, with all electrons in x2c-TZVPPall and diffuse functions. The polarisability is the electronic part alone, from the dipole in small static fields. The check that follows covers only the members that are marked as within it. On 16 measured polarisabilities (of hydrides, halides, three metallocenes and OsO4), ωB97M-V is off by a mean of 0.31 Å³ (3.6%), which passes the limit of 6% that was set beforehand, as do its trends."], "members": [{"member": "IrF", "ωB97M-V": 6.17}, {"member": "IrF(CO)", "ωB97M-V": 7.39}, {"member": "IrF(CO)2", "ωB97M-V": 9.43}, {"member": "IrF(CO)3", "ωB97M-V": 12.1}]}]}